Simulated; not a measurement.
{"formula": "Bi4SeS5", "space_group": "C2/m", "property": "band gap", "method": {"name": "HSE06, without phonons or spin–orbit coupling, but for the values that name the coupling", "program": "dft", "known_error": "In our tests on 56 compounds of Tl, Pb or Bi, HSE06 without spin–orbit coupling missed the measured gap by 0.5 eV on average, and was usually too wide."}, "notes": ["HSE06's band edges were sought on its k-mesh, at points where the ground state's bands lie at or near their edges, and where its own levels pointed to a narrower gap. So a place that symmetry doesn't fix is usually taken from those bands, and is only rough.", "The change that spin–orbit coupling makes to the gap is from HSE06 made self-consistent with it.", "The gap with the coupling is the one to compare with measurement.", "In our tests on 16 gaps under 4 eV, HSE06 with the coupling was 0.2 eV narrower than measured on average, and it can be 1 eV narrower in an ionic crystal.", "Coordinates of k are in the reciprocal axes of the conventional cell.", "The remaining notes are on the crystal's structure and ground state.", "The ground state's two gaps alone don't show whether spin–orbit coupling has inverted the bands."], "caution": "Some of these results are doubtful; see the notes after them.", "structure": {"cell": {"a": 17.618, "b": 4.066, "c": 8.15, "beta": 105.84}, "sites": [["Bi", "4i", 0.1827, 0, 0.1146], ["Bi", "4i", 0.4844, 0, 0.7229], ["Se", "2a", 0, 0, 0], ["S", "2c", 0, 0, 0.5], ["S", "4i", 0.3377, 0, 0.1353], ["S", "4i", 0.3327, 0, 0.6524]], "relaxed_in": "r²SCAN+rVV10", "starting_structure": "a calculated one from the Alexandria database"}, "values": {"band_gap_eV": 0.99, "gap_type": "indirect", "valence_top_at": "near k = (0.04, 0.22, 0.48)", "conduction_bottom_at": "Γ", "least_direct_gap_eV": 1.03, "least_direct_gap_at": "Γ", "band_gap_with_spin_orbit_eV": 0.43, "gap_type_with_spin_orbit": "direct, or nearly so", "least_direct_gap_with_spin_orbit_eV": 0.43}, "ground_state": {"method": "r²SCAN+rVV10", "program": "dft", "energy_above_hull_meV_per_atom": 102, "band_gap_eV": 0.72, "band_gap_with_spin_orbit_eV": 0.24, "magnetic_order": "none"}, "notes_on_the_results": {"notes": ["In so narrow a gap the coupling may have inverted the bands, which this calculation doesn't check."]}, "run_times": {"this_property": ["HSE06 single point with band energies, 3 runs (10 atoms): from 21 s (25 k-points, bands at 12 k-points) to 43 s (80 k-points, bands at 10 k-points) on 16 vCPUs (AMD EPYC), summing to 96 s.", "HSE06+SOC single point with band energies, 2 runs (10 atoms, 36 k-points): 2.5 min (bands at 3 k-points) and 2.7 min (bands at 5 k-points) on 16 vCPUs (AMD EPYC).", "Together these used 1.8 vCPU-hours."]}}